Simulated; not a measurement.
{"formula": "Fe3PtN", "space_group": "Pm-3m", "property": "Bader charges", "method": {"name": "r²SCAN, with Bader's analysis of the density", "program": "our DFT code", "known_error": "In our tests on over 100 crystals, our DFT code's and VASP's mean charges of an element differed by 0.01 e in the median, and by about 0.3 e at most, in perchlorates, where our DFT code's match a calculation with all the electrons."}, "notes": ["A Bader charge is not an oxidation state: in a salt it's usually smaller, and in an alloy it also counts how the atoms share the space.", "Our own script averages the atoms' charges, and gives any maximum of the density on a bond between two like atoms of a non-metal or metalloid to those atoms.", "Electrons between the atoms, as in an electride, count as an atom's unless the density has a maximum there.", "The values leave out spin–orbit coupling.", "The remaining notes are on the crystal's structure and ground state.", "r²SCAN can give a metal moments that are too large, or that the real one lacks, and can choose the wrong order."], "structure": {"cell": {"a": 3.846}, "sites": [["Fe", "3c", 0, 0.5, 0.5], ["Pt", "1a", 0, 0, 0], ["N", "1b", 0.5, 0.5, 0.5]], "relaxed_in": "r²SCAN", "starting_structure": "a calculated one from the Materials Project"}, "values": {"mean_charges_e": {"Fe": 0.88, "Pt": -1.13, "N": -1.52}, "mean_basin_volumes_Å3": {"Fe": 9.4, "Pt": 20.1, "N": 8.5}}, "ground_state": {"method": "r²SCAN", "program": "our DFT code", "energy_above_hull_meV_per_atom": 0, "magnetic_order": "ferromagnetic"}, "run_times": {"this_property": ["Our DFT code, r²SCAN single point with Bader charges (5 atoms, 1,458 k-points, spin-polarised): 15 s on 4 vCPUs (Intel Xeon)."]}}